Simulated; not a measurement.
{"formula": "Nb2PdSe2S4", "space_group": "C2/m", "property": "surface energy and work function", "of": {"face": "(4 0 -1)", "termination": "Se, with S at 0.59 Å, Nb at 1.50 Å, S at 2.18 Å and Pd at 2.77 Å beneath it as cut"}, "method": {"name": "r²SCAN+rVV10 on a slab", "program": "dft", "known_error": "In our r²SCAN tests, work functions were 0.2 eV too low on average and up to 0.7 (37 faces of 16 crystals), and five elements' mean surface energies within 21% of measurement; compounds' are untested."}, "notes": ["The surface stress is rough: in our test on one face of a metal, it went from 0.8 to 1.9 N/m with the mesh and the thickness.", "Layers, chains or molecules can stay where the learned potential left them, with forces under the limit, so the outer atoms' moves are unsure.", "The cut isn't flat, but goes round some atoms.", "The cut breaks 3.3 Nb–Se (2.74 Å) bonds per nm², for the two new faces together.", "The slab is bare and stoichiometric. A learned potential (PET-OMat) chose its cut and starting positions, from which r²SCAN+rVV10 relaxed it. A reconstruction may have been missed, and no other thickness was tried."], "caution": "Some of these results are doubtful; see the notes after them.", "values": {"surface_energy_J_per_m2": 0.33, "work_function_eV": 5.73, "tensile_surface_stress_averaged_over_directions_N_per_m": 0.4, "outer_atoms_move_out_from_slab_middle_A": {"Se": -0.92}}, "structure": {"cell": {"a": 12.132, "b": 3.296, "c": 10.108, "beta": 115.3}, "sites": [["Pd", "2a", 0, 0, 0], ["Nb", "4i", 0.3239, 0, 0.7174], ["Se", "4i", 0.3452, 0, 0.4583], ["S", "4i", 0.0097, 0, 0.2367], ["S", "4i", 0.2125, 0, 0.1229]], "relaxed_in": "r²SCAN+rVV10", "starting_structure": "a calculated one from the Open Quantum Materials Database", "slab": {"atoms": 36, "thickness_A": 12.0, "surface_cell": {"a": 3.3, "b": 18.53, "gamma": 84.9}}}, "ground_state": {"method": "r²SCAN+rVV10", "program": "dft", "energy_above_hull_meV_per_atom": 15, "magnetic_order": "none"}, "notes_on_the_results": {"notes": ["Relaxing moves Se atoms by up to 1.0 Å, so the values are of a face that has rearranged, and may no longer end as it was cut."]}, "run_times": {"this_property": ["The learned potential PET-OMat, first guess at the structure, which DFT may not use (9 atoms): 8 s on 4 vCPUs (Intel Xeon).", "The learned potential PET-OMat, screening and relaxations of candidate slabs, 2 runs (at most 112 atoms): 1.8 min (1 face) and 3.4 min (15 faces) on 16 vCPUs (AMD EPYC).", "r²SCAN+rVV10 relaxation in a fixed cell, 2 runs (cell with vacuum): 23 s (27 atoms, 44 k-points, 4 steps) and 50 s (36 atoms, 22 k-points, 7 steps) on 16 vCPUs (AMD EPYC).", "r²SCAN+rVV10 single point, 4 runs: from 19 s (9 atoms, 1,122 k-points) to 36 s (36 atoms, 51 k-points, cell with vacuum) on 16 vCPUs (AMD EPYC), summing to 1.8 min.", "Together these used 2.2 vCPU-hours.", "These runs were for 2 cuts of its faces together."]}}